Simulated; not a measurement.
{"formula": "Na2LiTiCl6", "space_group": "P1", "property": "effective masses", "method": {"name": "r²SCAN+U without spin–orbit coupling or phonons, as the bare bands' conductivity masses, averaged over each edge's carriers at 300 K", "program": "The DFT code and BoltzTraP2 26.3.1"}, "notes": ["A carrier's mass is the harmonic mean over directions.", "The distance to the next band is the least at one k-point, among the states within 0.1 eV of the edge.", "A density-of-states mass is that of one band with both spins which would hold as many carriers.", "The moments are held in their order, which a real crystal may have lost at 300 K. Another order, even of nearly the same energy, can halve or double a heavy mass.", "These masses can depend strongly on the U, and with the same U two codes differed by a quarter in one of our tests. Real carriers in such a crystal may hop as small polarons, which are left out.", "Coordinates of k are in the reciprocal axes of the conventional cell.", "The remaining notes are on the crystal's structure and ground state.", "In our tests on five chlorides and bromides, the gap in r²SCAN with a U was up to 1.5 eV too narrow.", "r²SCAN+U can choose the wrong magnetic order, or give one to a crystal that really has none.", "A U can give moments to a compound with one d electron that really has none, as it does the metal SrVO₃, and VO₂, whose ions really pair.", "With a U, an order of the d orbitals can distort a crystal far more than it really does."], "caution": "Some of these results are doubtful; see the notes after them.", "values": {"electron_mass_mₑ": 16, "electron_masses_by_direction_mₑ": {"at 12° from the normal to the bc plane": 9.0, "at 24° from [11−1]": 21, "at 8° from c": 33}, "electron_density_of_states_mass_mₑ": 8.9, "effective_density_of_conduction_states_at_300_K_per_cm3": 6.6e+20, "conduction_bottom_at": "zone-boundary point k = (0.5, 0.5, 0.5)", "distance_to_the_next_conduction_band_of_its_spin_eV": 0.01, "distance_to_the_conduction_bottom_of_the_other_spin_eV": 0.64, "hole_mass_mₑ": 11, "hole_masses_by_direction_mₑ": {"at 4° from [1−11]": 8.1, "along [1−1−1]": 9.6, "at 2° from [11−1]": 26}, "hole_density_of_states_mass_mₑ": 7.4, "effective_density_of_valence_states_at_300_K_per_cm3": 5.1e+20, "valence_top_at": "near k = (0.35, 0.33, 0.64)", "distance_to_the_next_valence_band_of_its_spin_eV": 1.63, "distance_to_the_valence_top_of_the_other_spin_eV": 1.71}, "structure": {"cell": {"a": 6.665, "b": 6.669, "c": 6.976, "alpha": 61.63, "beta": 61.74, "gamma": 60.23}, "sites": [["Na", "1a", 0, 0, 0], ["Na", "1a", 0.494, 0.4877, 0.5257], ["Li", "1a", 0.2117, 0.2064, 0.3727], ["Ti", "1a", 0.6978, 0.6951, 0.9085], ["Cl", "1a", 0.0478, 0.822, 0.6763], ["Cl", "1a", 0.3412, 0.5715, 0.1624], ["Cl", "1a", 0.4469, 0.0485, 0.6754], ["Cl", "1a", 0.5708, 0.9232, 0.1641], ["Cl", "1a", 0.8286, 0.4488, 0.6753], ["Cl", "1a", 0.9264, 0.3367, 0.1665]], "relaxed_in": "r²SCAN+U (U = 1.4 eV on Ti)", "starting_structure": "a calculated one from the Alexandria database"}, "ground_state": {"method": "r²SCAN+U", "program": "dft", "energy_above_hull_meV_per_atom": 13, "magnetic_order": "ferromagnetic", "kind_of_order_is_decided_in_this_method": false}, "notes_on_the_results": {"notes": ["The remaining notes are on the crystal's structure and ground state.", "The crystal's structure is within 0.1 Å of space group R3.", "The crystal's relaxation began in space group R3 with 10 atoms in the primitive cell, and didn't keep that symmetry.", "The magnetic order is undecided, since the lowest states are too close to rank with confidence.", "The gap depends on the order: in r²SCAN+U and on the same k-points, another state, with opposed spins and no net moment, has a gap that is 0.08 eV wider."], "on_the_method": {"known_error": "We have no test on magnets or on bands as narrow as its electrons' and holes', whose masses depend strongly on the functional and the U, and whose real carriers often hop as small polarons."}}, "run_times": {"this_property": ["r²SCAN+U single point with band energies, 5 runs (10 atoms, 210 k-points, spin-polarised): from 13 s (bands at 1 k-point) to 57 s (bands at 320 k-points) on 16 vCPUs, summing to 3.5 min.", "BoltzTraP2, band interpolation and Boltzmann transport (10 atoms, 3 bands, 316 irreducible k-points): 3 s on 4 vCPUs (AMD EPYC).", "Together these used 56 vCPU-minutes."]}}